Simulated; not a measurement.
{"formula": "GaAlN2", "space_group": "P-4m2", "property": "point defect", "of": {"defect": "N on Ga's site"}, "method": {"name": "r²SCAN supercell at one k-point, searched from several starting structures in PBEsol, corrected for its size, and set against HSE06's band edges", "program": "VASP 6.6.1, with our DFT code for the band edges and the permittivity, and pydefect 0.10.1 for the correction"}, "notes": ["Charges from +2 to −2 were calculated, in a supercell of 72 atoms whose images lie 9.9 Å apart. There, at one mean-value k-point, away from Γ, VASP relaxed 17 defect structures with PBEsol, and then, with r²SCAN, the best at each charge that the defect held. A relaxation stops, often at its first step in the second functional, once it is predicted to gain under 4 meV more in the first or 8 meV in the second, and that gain is counted. One that runs out of steps may have up to 50 meV left. The size correction (after Kumagai and Oba) uses a static permittivity of 8.8 to 8.9 by axis.", "N₂ is taken as no richer than at 1000 K and 1 bar, and all else is at 0 K.", "The remaining notes are on the crystal's structure and ground state.", "The gap in r²SCAN is typically 20 to 30% too narrow, by our tests."], "caution": "Some of these results are doubtful; see the notes after them.", "values": {"host_band_gap_eV": 4.17, "stable_charges": [2, 1, 0, -1, -2], "transition_levels": [{"charges": "+2/+1", "above_valence_band_eV": 1.0, "below_conduction_band_eV": 3.17}, {"charges": "+1/0", "above_valence_band_eV": 2.15, "below_conduction_band_eV": 2.02}, {"charges": "0/-1", "above_valence_band_eV": 2.37, "below_conduction_band_eV": 1.79}, {"charges": "-1/-2", "above_valence_band_eV": 3.93, "below_conduction_band_eV": 0.24}], "formation_energy_with_fermi_level_at_valence_band_top_eV": {"+2": 6.13, "+1": 7.13, "0": 9.28, "-1": 11.65, "-2": 15.58}, "formation_energy_with_fermi_level_in_mid_gap_eV": 9.21, "growth_for_these_energies": {"favours_the_defect": "most", "chemical_potentials_from_elements_at_0_K_eV": {"N": -1.03, "Ga": -0.28}, "in_equilibrium_with": ["the phases into which the crystal would decompose, in its place", "N₂ gas at 1000 K and 1 bar", "solid GaN from the Materials Project"]}, "opposite_growth": {"chemical_potentials_from_elements_at_0_K_eV": {"N": -1.31, "Ga": 0.0}, "in_equilibrium_with": ["the phases into which the crystal would decompose, in its place", "elemental Ga", "solid GaN from the Materials Project"], "adds_to_formation_energy_eV": 0.55}, "unpaired_electrons": {"+2": 0, "+1": 1, "0": 0, "-1": 1, "-2": 0}, "capture_of_a_carrier": {"charge_before": 0, "captures": "hole", "zero_phonon_line_eV": 2.15, "relaxation_energy_eV": 1.27, "mean_phonon_energy_meV": 36, "huang_rhys_factor": 35.3, "classical_barrier_to_nonradiative_capture_eV": 0.15, "emission_peak_if_radiative_eV": 0.88, "emission_width_at_300_K_eV": 0.65}}, "structure": {"cell": {"a": 3.139, "c": 4.423}, "sites": [["Ga", "1a", 0, 0, 0], ["Al", "1c", 0.5, 0.5, 0.5], ["N", "2g", 0, 0.5, 0.2609]], "relaxed_in": "r²SCAN", "starting_structure": "a calculated one from the Open Quantum Materials Database"}, "ground_state": {"method": "r²SCAN", "program": "our DFT code", "energy_above_hull_meV_per_atom": 16, "magnetic_order": "none"}, "notes_on_the_results": {"notes": ["Aligned by the mean electrostatic potential, HSE06's valence-band top lies 0.62 eV below r²SCAN's, and its conduction-band bottom 0.18 eV above r²SCAN's, whose gap is 3.37 eV with the supercell's settings. Unless it is said below, a deep level stays put while those edges move, so its depth changes by that edge's shift.", "At a charge of +2, it has 4 N at 1.54 to 1.58 Å, where Ga had 4 N at 1.95 Å. At a charge of +1, with one unpaired electron and 79% of the atoms' spin on two N, it has 3 N at 1.50 Å, where Ga had 4 N at 1.95 Å (of which 1 N is now 2.40 Å away), and lies 0.3 Å off the site. At a charge of 0, it has 3 N at 1.54 to 1.57 Å, where Ga had 4 N at 1.95 Å (of which 1 N is now 2.99 Å away), and lies 0.9 Å off the site. At a charge of −1, with one unpaired electron and 60% of the atoms' spin on one N, it has 2 N at 1.49 Å, where Ga had 4 N at 1.95 Å (of which 2 N are now 2.44 to 3.06 Å away), and lies 1.0 Å off the site. At a charge of −2, it has 2 N at 1.53 Å, where Ga had 4 N at 1.95 Å (of which 2 N are now 2.61 to 3.11 Å away), and lies 1.1 Å off the site.", "These energies put the crystal 16 meV per atom above its competing phases of other formulas, which is within the functional's error, so it is taken as level with them, which narrows the chemical potentials' range or fixes them.", "At a charge of 0 the defect can capture a hole from the valence-band top, which frees 2.15 eV. The atoms then move, by 2.5 amu^½ Å in mass-weighted distance, and give 1.27 eV to phonons, so the emission peaks at 0.88 eV. Of that relaxation, 0.18 eV is the correction for the cell's size, mostly for the ions' polarisation beyond it. The motion and its forces are only those within the cell. By the forces that set off that motion, the phonons' mean energy is 36 meV, and so the Huang–Rhys factor is 35. That makes the band 0.50 eV wide at half its height in the cold, and 0.65 eV at 300 K. The two states' parabolas cross 0.15 eV up, which is the classical barrier to capture without light. Any error in HSE06's gap passes into these energies. Stiff modes rule the phonons' mean energy, so the Huang–Rhys factor is a lower bound. In our tests in GaN, this method's emission peaks were 0.15 to 0.9 eV too low.", "That near the conduction-band bottom, and at so high a charge, (−1/−2) may not lie in the gap at all, given the error of the correction for the cell's size.", "The charge 0 is stable by only 0.11 eV, which is within this method's error, so it may not be stable at all. Only the nearest neighbours are listed, so longer bonds may be left out. HSE06 often makes so wide a gap too narrow, by a few tenths of an eV or, in the widest, by over 2 eV, so levels may lie further from one edge or both than is given, and one just inside the true gap may be missed. The edges' error also passes into the formation energies of charged states, and of those with a shallow or localised carrier.", "The remaining notes are on the crystal's structure and ground state.", "Another structure of this formula, one from the Materials Project in space group P3m1, lies 8 meV per atom below the crystal."], "on_the_method": {"known_error": "This sort of defect wasn't checked systematically, but donors' levels deeper than 0.1 eV were 0.4 eV from measured ones on average, and anion vacancies' 0.6 eV; formation energies were 0.5 eV off for Schottky and Frenkel pairs, nearly all in halides, and a like calculation of neutral oxygen vacancies was 0.8 eV off."}}, "run_times": {"this_property": ["Our DFT code, r²SCAN single point (4 atoms, 192 k-points): 4 s on 4 vCPUs (Intel Xeon).", "Our DFT code, HSE06 single point with band energies (4 atoms, 108 k-points, bands at 1 k-point): 6 s on 16 vCPUs (Intel Xeon).", "Our DFT code, r²SCAN single point with band energies (4 atoms, 567 k-points, bands at 4 k-points): 5 s on 4 vCPUs (Intel Xeon).", "Our DFT code, r²SCAN DFPT Γ-point phonons, permittivity and Born charges with their ground state (4 atoms, 192 k-points, further k-points of its own for the field's response): 11 s on 4 vCPUs (AMD EPYC).", "pydefect, finite-size charge corrections, 19 runs: 1 to 3 s each on 4 vCPUs (AMD EPYC), summing to 37 s.", "Its runs, timed or not, include those on the perfect crystal, and any on an element, but not those behind its hull of competing phases."]}}